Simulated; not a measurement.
{"formula": "TiOBr", "space_group": "Pmmn", "property": "relaxed structure and ground state", "method": {"name": "rVV10", "program": "VASP 6.6.1", "in_general": "The crystal is relaxed with density functional theory in VASP, a plane-wave PAW code, using rVV10, a nonlocal van der Waals functional, with spin. DFT starts from a learned potential's guess (PET-MAD or PET-OMat) where that lies near the starting structure, and from the starting structure too where the guess goes far. A few collinear magnetic orders are tried wherever a moment survives, and the relaxation keeps the starting symmetry unless such an order lowers it. All this is at 0 K, for perfectly ordered crystals, without zero-point energy, spin–orbit coupling or a Hubbard U. VASP gives the energies, forces and stresses, and our own optimiser moves the atoms and the cell, with the stress corrected for the finite cutoff."}, "structure": {"origin_choice": 2, "cell": {"a": 3.401, "b": 4.05, "c": 7.979}, "sites": [["Ti", "2a", 0.25, 0.25, 0.082], ["O", "2b", 0.25, 0.75, 0.0693], ["Br", "2b", 0.25, 0.75, 0.6702]], "relaxed_in": "rVV10", "starting_structure": "a measured one from the Crystallography Open Database", "before_relaxation": {"space_group": "Pmmn", "origin_choice": 2, "cell": {"a": 3.487, "b": 3.787, "c": 8.529}, "sites": [["Ti", "2a", 0.25, 0.25, 0.1108], ["O", "2b", 0.25, 0.75, 0.055], ["Br", "2b", 0.25, 0.75, 0.672]]}}, "values": {"volume_Å3_per_atom": 18.32, "density_g_per_cm3": 4.34, "formation_energy_eV_per_atom": -2.222, "band_gap_eV": 0.0, "magnetic_order": "none"}, "measured": ["Measured at an unlisted temperature: a = 3.487 Å, b = 3.787 Å and c = 8.529 Å (Zeitschrift für anorganische und allgemeine Chemie 387, 137, 1972; COD 1523160). The relaxed volume is 2.4% smaller. In the measured cell, the relaxed fractional coordinates put every atom within 0.25 Å of its measured place."], "notes_on_the_results": {"notes": ["Relaxed TiOBr: space group Pmmn, 6 atoms in the primitive cell, 18.32 Å³ per atom, 4.34 g/cm³", "Neighbours: Ti has 4 O (2 at 2.03 and 2 at 2.09 Å) and 2 Br at 2.61 Å [TiO₄Br₂ octahedron, angles 81 to 109°]. O has 4 Ti (2 at 2.03 and 2 at 2.09 Å). Br has 2 Ti at 2.61 Å (81° apart). The shortest Ti–Ti distance is 2.95 Å.", "The strongest bonds, judged by their lengths, form layers, and the shortest contact between those is Br–Br at 3.79 Å.", "DFT ends in this structure both from the starting structure and from a learned potential's guess.", "Formation energy: −2.222 eV per atom, from hcp Ti (space group P6_3/mmc), O₂ molecules and solid Br₂ (space group Cmce).", "Magnetism: no moments.", "This is the lowest state found from eight collinear starts. On the structure relaxed from parallel spins, rougher runs with fewer k-points give the states these energies in meV per Ti, by the share of Ti–Ti pairs that are opposed: all at 7.19 Å (0.2 μB on Ti), −1.6; parallel (0.2 μB on Ti), −1.3; no moments, 0. With each relaxed and with the full k-points, none of them keeps its moments.", "Band gap (rVV10): none, so it is a metal. The density of states at the Fermi level, averaged over about 0.1 eV, is 0.68 per eV per atom."]}, "run_times": {"this_calculation": ["VASP, rVV10 single point, 11 runs (light settings): from 24 s (6 atoms, 144 k-points) to 2.8 min (12 atoms, 60 k-points, spin-polarised) on 16 vCPUs, summing to 15 min.", "The learned potential PET-OMat, finite-difference Hessian to precondition DFT's relaxation, 12 runs: from 8 s to 13 s (both of those: 6 atoms) on 4 vCPUs (AMD EPYC), summing to 2.0 min.", "VASP, rVV10 relaxation, 12 runs: from 3.3 min (6 atoms, 432 k-points, 5 steps) to 30 min (6 atoms, 168 k-points, spin-polarised, 6 steps) on 16 vCPUs, summing to 2.1 h.", "VASP, rVV10 single point with band energies (6 atoms, 432 k-points, bands at 197 k-points): 1.7 min on 16 vCPUs (AMD EPYC).", "Together these used 38 vCPU-hours."]}}